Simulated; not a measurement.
{"formula": "CaZn2(OH)6·2H2O", "space_group": "P2_1/c", "property": "electric field gradients and quadrupole couplings", "method": {"name": "r²SCAN", "program": "dft", "known_error": "In our tests on 74 crystals, 83 quadrupole couplings of various elements lay typically 10% from the measured ones, and within 25% four times in five, though small ones can be far off."}, "notes": ["The gradients are for atoms at rest. Vzz is the tensor's principal value of largest size. A coupling is the size of eQVzz/h, for the isotope's tabulated quadrupole moment Q (Stone, IAEA, INDC(NDS)-0833, 2021). A site's number counts its element's sites in the structure's order.", "Our tests had no ²H. Where water or a CH₃, NH₃ or NH₄ group turns, a measured coupling is an average, and can be far smaller.", "The remaining notes are on the crystal's structure and ground state.", "The gap in r²SCAN is typically 20 to 30% too narrow, by our tests."], "caution": "Some of these results are doubtful; see the notes after them.", "structure": {"cell": {"a": 6.357, "b": 10.862, "c": 5.749, "beta": 103.16}, "sites": [["Ca", "2a", 0, 0, 0], ["Zn", "4e", 0.4646, 0.1673, 0.8384], ["O", "4e", 0.0356, 0.6568, 0.2262], ["O", "4e", 0.1589, 0.1288, 0.7637], ["O", "4e", 0.3446, 0.542, 0.7463], ["O", "4e", 0.4649, 0.6786, 0.3066], ["H", "4e", 0.0331, 0.2398, 0.2732], ["H", "4e", 0.101, 0.1218, 0.5921], ["H", "4e", 0.1927, 0.6697, 0.2417], ["H", "4e", 0.3344, 0.5547, 0.9093], ["H", "4e", 0.4646, 0.1034, 0.2353]], "relaxed_in": "r²SCAN", "starting_structure": "a calculated one from the Materials Project"}, "values": {"sites": {"Ca": {"Vzz_1e21_V_per_m2": -1.37, "asymmetry": 0.43, "isotope": "43Ca", "quadrupole_coupling_size_MHz": 1.35, "highest_NQR_line_MHz": 0.283}, "Zn": {"Vzz_1e21_V_per_m2": -3.05, "asymmetry": 0.53, "Vzz_axis": "along a", "isotope": "67Zn", "quadrupole_coupling_size_MHz": 8.99, "highest_NQR_line_MHz": 2.57}, "O1": {"Vzz_1e21_V_per_m2": -11.1, "asymmetry": 0.93, "isotope": "17O", "quadrupole_coupling_size_MHz": 6.86, "highest_NQR_line_MHz": 1.84}, "O2": {"Vzz_1e21_V_per_m2": 10.1, "asymmetry": 0.52, "isotope": "17O", "quadrupole_coupling_size_MHz": 6.27, "highest_NQR_line_MHz": 1.79}, "O3": {"Vzz_1e21_V_per_m2": 12.5, "asymmetry": 0.45, "isotope": "17O", "quadrupole_coupling_size_MHz": 7.71, "highest_NQR_line_MHz": 2.23}, "O4": {"Vzz_1e21_V_per_m2": 8.5, "asymmetry": 0.71, "isotope": "17O", "quadrupole_coupling_size_MHz": 5.26, "highest_NQR_line_MHz": 1.46}, "H1": {"Vzz_1e21_V_per_m2": 2.6, "asymmetry": 0.12, "isotope": "2H", "quadrupole_coupling_size_MHz": 0.179, "highest_NQR_line_MHz": 0.14}, "H2": {"Vzz_1e21_V_per_m2": 3.77, "asymmetry": 0.03, "isotope": "2H", "quadrupole_coupling_size_MHz": 0.26, "highest_NQR_line_MHz": 0.197}, "H3": {"Vzz_1e21_V_per_m2": 2.92, "asymmetry": 0.12, "isotope": "2H", "quadrupole_coupling_size_MHz": 0.202, "highest_NQR_line_MHz": 0.157}, "H4": {"Vzz_1e21_V_per_m2": 4.48, "asymmetry": 0.03, "isotope": "2H", "quadrupole_coupling_size_MHz": 0.31, "highest_NQR_line_MHz": 0.235}, "H5": {"Vzz_1e21_V_per_m2": 3.15, "asymmetry": 0.05, "isotope": "2H", "quadrupole_coupling_size_MHz": 0.218, "highest_NQR_line_MHz": 0.166}}}, "ground_state": {"method": "r²SCAN", "program": "dft", "energy_above_hull_meV_per_atom": 0, "magnetic_order": "none"}, "notes_on_the_results": {"notes": ["Where the asymmetry is near 1, Vzz's sign and axis say little.", "The remaining notes are on the crystal's structure and ground state.", "Learned potentials relaxed some other structures of this formula and put them higher, and DFT didn't calculate them, so one may still be lower."]}, "run_times": {"this_property": ["r²SCAN single point with electric field gradients (42 atoms, 100 k-points): 18 s on 16 vCPUs (AMD EPYC)."]}}